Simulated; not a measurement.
{"formula": "SiC", "space_group": "F-43m", "property": "the electronic and static permittivities, Born charges and optical vibrations at Γ", "method": {"name": "the dielectric response, starting from the crystal as relaxed in PBE0", "program": "our DFT code", "run_in": "PBE0", "as_run": ["Our DFT code calculated the response to a field and the vibrations at Γ by perturbation theory in PBE0, for the relaxed crystal."], "by_quantity": ["birefringence: PBE0, of the electrons alone, at long wavelengths; in size", "refractive index: PBE0, of the electrons alone, at long wavelengths"], "in_general": "Perturbation theory gives the electronic permittivity and, except in most magnets, the Born charges. Where it can't take the ground state's functional, another stands in. Harmonic vibrations give the ions' part. Against measurements, r²SCAN's electronic permittivity was typically 5% off (HSE06's 2%), at worst 31% high or 66% low, and the top frequency 3%. Across 120 crystals, r²SCAN's static permittivity was typically 4% off below 20, and 21% above. Our DFT code gives the electrons' response and force constants. A repeat uses VASP. Our own scripts take slopes where runs give only forces or Berry phases, impose symmetry and sum rules, find the modes, and apply Gonze and Lee's formulas."}, "notes": ["Our DFT code calculated the response to a field and the vibrations at Γ by perturbation theory in PBE0, for the relaxed crystal."], "structure": {"cell": {"a": 4.348}, "sites": [["Si", "4a", 0, 0, 0], ["C", "4c", 0.25, 0.25, 0.25]], "relaxed_in": "PBE0", "starting_structure": "a measured one from the Crystallography Open Database"}, "values": {"electronic_permittivity": 6.27, "static_permittivity": 9.5, "refractive_index": 2.504, "birefringence": 0, "lowest_optical_vibration_at_Γ_in_cm⁻¹": 811, "highest_vibration_at_Γ_without_the_longitudinal_shift_in_cm⁻¹": 811, "highest_vibration_at_Γ_with_the_longitudinal_shift_in_cm⁻¹": 998}, "notes_on_the_results": {"notes": ["Electronic permittivity ε∞, with the ions held: 6.27. Well below the gap and above the vibrations, the mean gives a refractive index of 2.504.", "Born charges in e, as means over directions: Si +2.73, C −2.73.", "Static permittivity, with the ions free and the cell held: 9.49. The ions' part comes from the vibration at 811 cm⁻¹, whose kinetic energy is 70% C and 30% Si.", "Optical vibrations at Γ, without the longitudinal shift, in cm⁻¹: 811* (×3). Those marked * are infrared-active. With the field that a long polar wave brings, the highest frequency in any direction is 998 cm⁻¹."]}, "run_times": {"this_calculation": ["Our DFT code, PBE0 DFPT Γ-point phonons with their ground state (2 atoms, 432 k-points): 9 s on 16 vCPUs (Intel Xeon).", "Our DFT code, PBE0 single point (2 atoms, 5×5×5 k-mesh): 4 s on 16 vCPUs (Intel Xeon).", "Our DFT code, PBE0 DFPT permittivity and Born charges with their ground state, 2 runs (2 atoms): 3 s (5×5×5 k-mesh) and 16 s (432 k-points) on 16 vCPUs (Intel Xeon).", "Together these used 8.5 vCPU-minutes."]}}